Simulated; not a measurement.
{"formula": "C6H16Cl4MnN2", "space_group": "P2_1/m", "property": "magnetic ordering temperature, exchange couplings and magnons", "method": {"name": "r²SCAN+rVV10 fit to collinear orders' energies, with a classical Monte Carlo", "program": "The DFT code and UppASD 6.0.2", "known_error": "On insulators in our tests, it came within a quarter of the measured ordering temperature for 8 of 17, and was mostly too high."}, "notes": ["The couplings are from the energies of collinear orders, with the relaxed crystal held. 13 runs were made, in cells of up to 116 atoms. The k-meshes have 8 to 16 points.", "The magnons are from linear spin-wave theory without anisotropy.", "The Curie–Weiss temperature is much rougher than an ordering temperature, and can have the wrong sign where couplings compete.", "A coupling's neighbours are the number of such pairs that an atom of its first site has, on average.", "With the same couplings, quantum spins S would have mean-field and Curie–Weiss temperatures (S + 1)/S times as large as these classical ones.", "For Cr, Mn, Fe and Ni, r²SCAN's couplings are about 1.2 to 2.2 times too strong (judging by Alaei et al., arXiv:2504.15764). Classical spins order too low, which partly hides that in the temperature.", "The remaining notes are on the crystal's structure and ground state.", "Without a U, the gap in r²SCAN+rVV10 of a compound with moments on an open d shell can be several times too narrow.", "r²SCAN+rVV10 can choose the wrong magnetic order, or give one to a crystal that really has none."], "values": {"neel_temperature_K": 5.0, "mean_field_temperature_K": 13, "curie_weiss_temperature_K": -13, "model_keeps_the_order": true, "magnon_bandwidth_meV": 1.4, "fastest_magnon_speed_km_per_s": 1.2, "slowest_magnon_speed_km_per_s": 0.22, "mean_spins_with_what_they_induce_μB": {"Mn": 5.0}, "chief_couplings": [{"pair": "Mn–Mn", "distance_Å": 5.93, "neighbours": 2, "spins": "opposed", "J_meV": -1.56}, {"pair": "Mn–Mn", "distance_Å": 6.85, "neighbours": 2, "spins": "parallel", "J_meV": 0.04}, {"pair": "Mn–Mn", "distance_Å": 7.99, "neighbours": 2, "spins": "opposed", "J_meV": -0.12}]}, "structure": {"cell": {"a": 5.931, "b": 14.277, "c": 6.855, "beta": 90.11}, "sites": [["N", "4f", 0.0422, 0.081, 0.3762], ["H", "4f", 0.0317, 0.6339, 0.5425], ["H", "4f", 0.0017, 0.1596, 0.1183], ["H", "4f", 0.0487, 0.042, 0.7697], ["H", "4f", 0.2134, 0.07, 0.1093], ["H", "4f", 0.2657, 0.544, 0.7572], ["H", "4f", 0.2678, 0.1742, 0.2421], ["H", "4f", 0.3061, 0.5141, 0.3977], ["H", "4f", 0.3435, 0.0912, 0.5358], ["Mn", "2e", 0.5379, 0.25, 0.7397], ["C", "4f", 0.1319, 0.5092, 0.6754], ["C", "4f", 0.1376, 0.1251, 0.1972], ["C", "4f", 0.2249, 0.0364, 0.4946], ["Cl", "2e", 0.1369, 0.25, 0.7055], ["Cl", "2e", 0.6577, 0.25, 0.4077], ["Cl", "4f", 0.3796, 0.6095, 0.105]], "relaxed_in": "r²SCAN+rVV10", "starting_structure": "a measured one from the Crystallography Open Database"}, "ground_state": {"method": "r²SCAN+rVV10", "program": "dft", "energy_above_hull_meV_per_atom": 104, "magnetic_order": "antiferromagnetic"}, "notes_on_the_results": {"notes": ["They are fitted to E = −Σ J e·e over pairs of unit vectors, so a positive J favours parallel spins. There are 5 couplings, out to 9.1 Å, which take in those of longer bonds. Of the couplings, 2 are too small to tell from none, and taken as none. The fit misses the energies by 0.01 meV per spin, where those energies span 3.4 meV per spin.", "All of one atom's couplings add up to: Mn +3.44 meV. In such a sum each counts as positive where it favours this order. In the model, parallel spins lie 3.4 meV per spin above this order, with the structure held.", "In the model this order is stable against every small turn, so no spiral, canting or other order lies lower.", "The remaining notes are on the crystal's structure and ground state.", "Its volume ends 6% smaller than in the measured structure from which it began. The calculation leaves out thermal and zero-point expansion."]}, "run_times": {"this_property": ["r²SCAN+rVV10 single point, 13 runs (spin-polarised): from 9 s (58 atoms, 16 k-points) to 40 s (116 atoms, 8 k-points) on 16 vCPUs, summing to 4.8 min.", "UppASD, classical Heisenberg Monte Carlo temperature scan with the model's ground state and spin waves (4 spins and 12 couplings per cell, supercells of some thousands of spins): 14 s on 16 vCPUs (Intel Xeon).", "Together these used 80 vCPU-minutes."]}}